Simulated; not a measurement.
{"formula": "BiVO4", "space_group": "I4_1/amd", "property": "electric field gradients and quadrupole couplings", "method": {"name": "r²SCAN", "program": "dft", "known_error": "In our tests on 74 crystals, 83 quadrupole couplings of various elements lay typically 10% from the measured ones, and within 25% four times in five, though small ones can be far off."}, "notes": ["The gradients are for atoms at rest. Vzz is the tensor's principal value of largest size. A coupling is the size of eQVzz/h, for the isotope's tabulated quadrupole moment Q (Stone, IAEA, INDC(NDS)-0833, 2021, and for Bi arXiv:2503.19488). The gradients are calculated with harder PAW data than usual, which can change the gradients at elements other than Bi by about a tenth.", "Spin–orbit coupling is left out, which can move the gradients at and beside Bi. In our tests it moved some heavy elements' by next to nothing, and Bi's in Bi₂Se₃ by over half.", "The remaining notes are on the crystal's structure and ground state.", "With spin–orbit coupling a gap in r²SCAN is usually too narrow, so it needn't be nearer the real one than the gap without."], "structure": {"origin_choice": 2, "cell": {"a": 7.303, "c": 6.441}, "sites": [["Bi", "4a", 0, 0.75, 0.125], ["V", "4b", 0, 0.25, 0.375], ["O", "16h", 0, 0.069, 0.2059]], "relaxed_in": "r²SCAN", "starting_structure": "a measured one from the Crystallography Open Database"}, "values": {"sites": {"Bi": {"Vzz_1e21_V_per_m2": 9.11, "asymmetry": 0.0, "Vzz_axis": "along c", "isotope": "209Bi", "quadrupole_coupling_size_MHz": 93.0, "highest_NQR_line_MHz": 15.5}, "V": {"Vzz_1e21_V_per_m2": -3.15, "asymmetry": 0.0, "isotope": "51V", "quadrupole_coupling_size_MHz": 3.95, "highest_NQR_line_MHz": 0.847}, "O": {"Vzz_1e21_V_per_m2": -3.32, "asymmetry": 0.56, "isotope": "17O", "quadrupole_coupling_size_MHz": 2.06, "highest_NQR_line_MHz": 0.585}}}, "measured": ["Measured on BiVO4 (C2/c): field gradient asymmetry 0.38 (for V, by solid-state ⁵¹V NMR, on a polycrystal).", "Measured on BiVO4 (C2/c): quadrupole coupling 4.97 MHz (for V, for ⁵¹V, by solid-state nuclear magnetic resonance, on a polycrystal)."], "ground_state": {"method": "r²SCAN", "program": "dft", "energy_above_hull_meV_per_atom": 0, "magnetic_order": "none"}, "notes_on_the_results": {"notes": ["By Löwdin's projections, Bi's p orbital along the axis of Vzz holds 0.46 electrons, and the two across it 0.48 each on average. These counts move charge from anions to cations, so they compare only between sites with like neighbours, and to about 0.03 electron. So small an imbalance says little about the gradient.", "The remaining notes are on the crystal's structure and ground state.", "Without spin–orbit coupling, a wide gap in r²SCAN of an oxide of Bi is typically within about 10% of the measured edge of absorption."]}, "run_times": {"this_property": ["r²SCAN single point with electric field gradients (12 atoms, 6×6×6 k-mesh, 800 eV cutoff): 10 s on 4 vCPUs (AMD EPYC).", "r²SCAN single point (12 atoms, 6×6×6 k-mesh): 11 s on 4 vCPUs (Intel Xeon).", "Together these used 84 vCPU-seconds."]}}